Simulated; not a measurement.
{"title": "On bare bixbyite In₂O₃(111), one In atom takes 2 OiPr", "sort": "removal by an acid", "process": "A model of a step in thermal atomic layer etching. Materials and reagents are varied systematically, so this pair needn't be a known or workable etch.", "surface": "bare bixbyite In₂O₃(111). The reacting atom is one of the top In atoms, chosen for its low coordination. It starts with 5 O as neighbours.", "notation": "Each energy is that of its equation's right side less the left, so it's negative where energy is released. What isn't in square brackets is a gas. OiPr is isopropoxide.", "series": [{"series": "On oxides, a metal atom takes 2 OiPr", "what_changes": "the surface", "here": "bare bixbyite In₂O₃(111)"}, {"series": "On the (111) face of a bixbyite oxide, a metal atom takes 2 OiPr", "what_changes": "the compound", "here": "In₂O₃"}, {"series": "On bare bixbyite In₂O₃(111), one In atom takes 2 of an anionic ligand", "what_changes": "the ligand", "here": "OiPr"}, {"series": "On bare bixbyite In₂O₃(111), one In atom takes one OiPr after another", "what_changes": "their number", "here": 2}], "method": {"slab": "The slab was cut from the bulk crystal, with 3 trilayers, of which the lowest is held. Its back is bare and relaxed. For this record DFT relaxed all but the 40 held atoms of the slab's 120 (In₄₈O₇₂), in a periodic cell of 14.32 by 14.32 Å at 120° (1.78 nm²) that is 27.5 Å high.", "dft": "Plane-wave PAW DFT in our DFT code, with a cutoff of 570 eV (around which the plane waves fade out), the Γ point alone, Gaussian smearing of 0.02 eV and a dipole correction. Each gas is one molecule in a box, at the same cutoff. Structures were converged on r²SCAN+rVV10's own forces, to 0.03 eV/Å unless a doubt says otherwise, by our optimiser, in which a learned potential only chooses the next point. Each energy is then a single point with a search for lower electronic states, magnetic ones included. The values in HSE06-D3(BJ), rev-vdW-DF2, RPBE and ωB97M-V are such single points on r²SCAN+rVV10's structures, and not those methods' own minima or saddles. RPBE has no dispersion term, so can put a state that dispersion binds, as it does a large adsorbed molecule, far too high.", "search": "Each changed surface was searched with the potential PET-MAD-S 1.6, learned from r²SCAN without spin, with D3(BJ) added, in 528 to 816 relaxations from random starts, short hot dynamics, ligands placed anew, hops of anions and hops of protons. Only forms in which every ligand is whole and bonded to the reacting atom, and no other metal atom has moved by over 1.6 Å, were counted. Those counts include a deeper search, from new starts and with more moves of anions, for the surface with 1 OiPr on its In atom and 1 H on its O atoms and the surface with 2 OiPr on its In atom and 2 H on its O atoms. Molecules' shapes and spins were searched with the learned potential OrbMol-v2. DFT relaxed the lowest one or few of each, and its own lowest is given. A lower form may exist."}, "known_errors": ["This sort missed our check against whether acetylacetone etches oxide powders continuously, a little or not at all, which tests only an order. Over 9 cases, the energy of an atom's whole removal from one flat face in r²SCAN+rVV10 put 7 of 20 like pairs (35%) in the measured order, where the mark was 75% and chance gives 50%. So these energies alone don't tell which oxides an acid etches. No other acid was tested. Split afterwards, 4 of 6 pairs of one valence were right, but only 3 of the other 14. The likely reason is that these energies lack the entropy of the gas that is used up, and so favour a metal that takes more ligands.", "A search with twice the effort and another seed led DFT to a form of one of the changed surfaces over 0.1 eV lower in 11 of 46 repeated cases (by up to 1.33 eV). Those repeats were made without any deeper search. On halides, slabs with 1.5 to 2.1 times the atoms changed 12 cases' energies by 0.076 eV on average (2.1% of their mean size), and by at most 0.22. VASP, on the same structures and where it found the same total moments, changed 26 cases' energies by 0.035 eV on average (1.3% of their mean size), and by at most 0.18. A finer k-mesh changed 24 cases' energies by 0.007 eV on average (0.2% of their mean size), and by at most 0.08.", "With two or more ligands on the atom, one search alone can miss a far lower form. ", "Molecules and crystals passed our check of the changes between like cases, against measured or tabulated enthalpies, which include the vibrations that these energies lack. r²SCAN+rVV10's mean errors, with their shares of the enthalpies' mean size, were 0.17 eV (5%) for 19 sublimations of halides, 0.10 eV (9%) for 13 gaseous dimers and adducts, 0.31 eV (33%) for 9 gas reactions that each exchange two to four F for Cl (half of it from InF₃ alone) and 0.33 eV (35%) for 4 reactions that form gaseous acetylacetonates. In the first two groups its values mostly lie above the enthalpies. On r²SCAN+rVV10's structures the four shares were 4, 8, 50 and 52% in HSE06-D3(BJ); 11, 10, 39 and 46% in rev-vdW-DF2; 43, 42, 41 and 53% in RPBE; 4, 5, 35 and 24% in ωB97M-V.", "Energies are electronic ones, extrapolated to no smearing, with no zero-point, thermal or entropy terms and no spin–orbit coupling. They hold for this slab and coverage, and the slab's size wasn't varied for this case.", "These are differences between minima. No barrier was calculated, nor any decomposition of the ligands, and each gas is the one written molecule, though some would condense or form larger ones."], "values": [{"quantity": "energy to take up the last ligand from its acid", "definition": "[the surface with 1 OiPr on its In atom and 1 H on its O atoms] + iPrOH → [the surface with 2 OiPr on its In atom and 2 H on its O atoms]", "eV": {"r²SCAN+rVV10": -0.99, "HSE06-D3(BJ)": -0.88, "rev-vdW-DF2": -0.79, "RPBE": 0.25, "ωB97M-V": -1.01}, "agreement": "The 4 methods with dispersion agree on the sign, and span 0.22 eV, or 22% of r²SCAN+rVV10's value. RPBE, without dispersion, has the opposite sign to r²SCAN+rVV10."}], "notes": ["In the search for the surface with 1 OiPr on its In atom and 1 H on its O atoms, the learned potential met a form 0.30 eV below its own lowest, in which a ligand was no longer bonded to the reacting atom, and which DFT didn't calculate. That form was passed over, so the state may be metastable.", "With 1 OiPr, 1 of the surface's own O has changed site. That state's energy includes this, on which the methods can differ much.", "In the search for the surface with 2 OiPr on its In atom and 2 H on its O atoms, the learned potential met a form 0.39 eV below its own lowest, in which a ligand was no longer bonded to the reacting atom, and which DFT didn't calculate. That form was passed over, so the state may be metastable.", "With 2 OiPr, 2 of the surface's own O have changed site. That state's energy includes this, on which the methods can differ much."], "states": {"about": "All of these are r²SCAN+rVV10's, unless a key names another method. An atom's number is its place in the cell, and a bonded neighbour is any atom within about 1.3 times the sum of the covalent radii. A slab's gap and edges are those of the whole thin slab at its k-points, surface states and underside included, so they aren't the material's own. The dipole is the whole cell's, and is positive where its positive end is on top. Numbers differ from state to state. Positions are those of the reacting atom, its ligands and their bonded neighbours, or of the atoms around a vacancy, with the vacuum along +z.", "each": [{"state": "the starting surface", "formula": "In₄₈O₇₂", "bonded_neighbours_Å": {"In107": "O116 2.10, O78 2.13, O109 2.13, O110 2.15, O89 2.30"}, "bonds_that_tie_it_to_the_surface_Å": {"In107": [2.1, 2.13, 2.13, 2.15, 2.3]}, "bader_charges_e": {"In107": 1.91}, "gap_eV": {"r²SCAN+rVV10": 1.42, "HSE06-D3(BJ)": 2.39}, "band_edges_from_the_vacuum_eV": {"r²SCAN+rVV10": {"highest_filled": -6.51, "lowest_empty": -5.09}, "HSE06-D3(BJ)": {"highest_filled": -7.19, "lowest_empty": -4.8}}, "dipole_e_Å": 0.0, "positions_Å": "O78 5.51 3.12 10.99; O89 3.23 4.23 12.35; In107 5.17 3.21 13.09; O109 6.97 2.15 13.48; O110 5.53 5.29 13.48; O116 3.66 1.83 13.58"}, {"state": "the surface with 1 OiPr on its In atom and 1 H on its O atoms", "formula": "In₄₈C₃H₈O₇₃", "other_starts_relaxed_by_dft_lie_higher_by_eV": [0.27, 0.94, 0.95, 0.95, 0.97], "bonded_neighbours_Å": {"In107": "O110 2.10, O78 2.11, O109 2.13, O89 2.19, O121 2.24", "H132": "O116 0.96"}, "bonds_that_tie_it_to_the_surface_Å": {"In107": [2.1, 2.11, 2.13, 2.19]}, "ligands'_bonds_to_metal_atoms_Å": ["OiPr: O121–In93 2.37, O121–In105 2.41, O121–In107 2.24"], "rise_from_its_starting_place_Å": -0.06, "bader_charges_e": {"In107": 1.91, "O121": -1.19, "sum over the ligands": -0.64}, "gap_eV": {"r²SCAN+rVV10": 1.42, "HSE06-D3(BJ)": 2.4}, "dipole_e_Å": 0.46}, {"state": "the surface with 2 OiPr on its In atom and 2 H on its O atoms", "formula": "In₄₈C₆H₁₆O₇₄", "other_starts_relaxed_by_dft_lie_higher_by_eV": [0.03, 0.03, 0.71, 0.73, 0.78, 0.87], "bonded_neighbours_Å": {"In107": "O78 2.08, O116 2.08, O89 2.17, O134 2.22, O123 2.28", "H121": "O109 0.96", "H122": "O110 0.96"}, "bonds_that_tie_it_to_the_surface_Å": {"In107": [2.08, 2.08, 2.17]}, "ligands'_bonds_to_metal_atoms_Å": ["OiPr: O123–In102 2.56, O123–In104 2.28, O123–In107 2.28", "OiPr: O134–In93 2.41, O134–In105 2.40, O134–In107 2.22"], "rise_from_its_starting_place_Å": -0.07, "bader_charges_e": {"In107": 1.9, "O123": -1.17, "O134": -1.18, "sum over the ligands": -1.29}, "gap_eV": {"r²SCAN+rVV10": 1.36, "HSE06-D3(BJ)": 2.34}, "band_edges_from_the_vacuum_eV": {"r²SCAN+rVV10": {"highest_filled": -5.67, "lowest_empty": -4.31}, "HSE06-D3(BJ)": {"highest_filled": -6.39, "lowest_empty": -4.05}}, "dipole_e_Å": 0.75, "positions_Å": "O78 5.60 3.07 10.97; O89 3.44 4.02 12.27; In93 3.34 -0.19 12.83; In102 3.36 6.10 12.98; In104 7.43 6.38 13.07; In105 1.77 2.95 13.19; In107 5.27 3.12 13.02; O109 9.01 -0.51 14.34; O110 2.34 4.78 14.43; O116 7.04 2.12 13.49; H121 8.95 -0.48 15.30; H122 1.84 5.11 15.18; O123 5.61 5.22 13.82; C124 5.53 5.21 15.30; C125 5.40 6.62 15.85; C126 6.71 4.48 15.89; H127 4.60 4.67 15.52; H128 6.29 7.21 15.65; H129 4.56 7.16 15.41; H130 5.25 6.56 16.93; H131 7.65 5.02 15.69; H132 6.59 4.41 16.98; H133 6.82 3.47 15.49; O134 3.73 1.86 14.03; C135 3.82 1.81 15.49; C136 2.53 1.27 16.07; C137 5.02 1.01 15.95; H138 3.94 2.85 15.82; H139 2.35 0.24 15.74; H140 2.59 1.28 17.16; H141 1.66 1.86 15.78; H142 5.95 1.38 15.51; H143 5.10 1.08 17.04; H144 4.91 -0.04 15.67"}, {"state": "iPrOH", "formula": "C₃H₈O", "bonded_neighbours_Å": {"H1": "O2 0.96"}, "bader_charges_e": {"H1": 0.55, "O2": -1.11}}]}, "run_times": ["r²SCAN+rVV10 relaxation in our DFT code, with the learned potential PET-MAD choosing the steps, 14 runs (120 to 144 atoms): 43 to 280 s each on 16 vCPUs (AMD EPYC, Intel Xeon).", "r²SCAN+rVV10 single point in our DFT code, with a search for lower electronic states, 14 runs (120 to 144 atoms): 70 to 356 s each on 16 vCPUs (AMD EPYC, AMD EPYC 9755, Intel Xeon, Intel Xeon 6975P-C).", "search for low forms with the learned potential PET-MAD and D3(BJ), 5 runs (122 to 144 atoms): 1,190 to 4,929 s each on 16 vCPUs (AMD EPYC, Intel Xeon).", "search for low forms with the learned potential PET-MAD and D3(BJ), 2 runs (120 to 122 atoms): 1,525 to 2,192 s each on 32 vCPUs (AMD EPYC).", "rev-vdW-DF2 single point in our DFT code, with a search for lower electronic states, 3 runs (120 to 144 atoms): 56 to 120 s each on 16 vCPUs (AMD EPYC, Intel Xeon, Intel Xeon 6975P-C).", "RPBE single point in our DFT code, with a search for lower electronic states, 3 runs (120 to 144 atoms): 35 to 103 s each on 16 vCPUs (AMD EPYC, Intel Xeon).", "HSE06-D3(BJ) single point in our DFT code, with a search for lower electronic states, 3 runs (120 to 144 atoms): 15 to 31 s each on one H100.", "ωB97M-V single point in our DFT code, with a search for lower electronic states (120 atoms): 31 s on one H200.", "ωB97M-V single point in our DFT code, with a search for lower electronic states, 2 runs (132 to 144 atoms): 42 to 46 s each on one H100.", "search for a molecule's low forms with the learned potential OrbMol-v2 (12 atoms): 19 s on 8 vCPUs (AMD EPYC).", "r²SCAN+rVV10 relaxation of a molecule in our DFT code, with the learned potential OrbMol-v2 choosing the steps (12 atoms): 18 s on 16 vCPUs (AMD EPYC).", "r²SCAN+rVV10 single point of a molecule in our DFT code, with a search for lower electronic states (12 atoms): 40 s on 8 vCPUs (AMD EPYC).", "rev-vdW-DF2 single point of a molecule in our DFT code, with a search for lower electronic states (12 atoms): 24 s on 8 vCPUs (AMD EPYC).", "RPBE single point of a molecule in our DFT code, with a search for lower electronic states (12 atoms): 14 s on 8 vCPUs (AMD EPYC).", "HSE06-D3(BJ) single point of a molecule in our DFT code, with a search for lower electronic states (12 atoms): 32 s on 8 vCPUs (AMD EPYC).", "a run of our DFT code that needed more memory (12 atoms): 41 s on 8 vCPUs (AMD EPYC).", "ωB97M-V single point of a molecule in our DFT code, with a search for lower electronic states (12 atoms): 16 s on one H200."]}